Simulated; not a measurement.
{"formula": "PtSnO4", "space_group": "I4_1md", "property": "second-order optical susceptibility", "method": {"name": "r²SCAN perturbation theory to third order, for the electrons at low frequency with the ions held", "program": "The DFT code, with our own scripts for the figures over directions", "known_error": "In our tests on CdTe, ZnGeP₂, GaAs and ZnO, whose gaps in r²SCAN are under 1.5 eV, the largest entries were 1.2, 1.2, 1.35 and 3.2 times those measured with infrared light (ZnO's by Zu et al., arXiv:2304.14532), and a smaller entry was far rougher."}, "notes": ["The response has local fields but no excitons, and keeps r²SCAN's own gap, which is about 1.4 eV on its k-mesh, though a mesh can miss the band edges.", "d is half of χ⁽²⁾, in Voigt's notation with x, y and z along a, b and c. Symmetry, and Kleinman's at low frequency, gives the entries that aren't listed, and all change sign in the inverted crystal.", "A powder's d is Kurtz and Perry's root mean square over orientations, which ignores phase matching. The largest d is a size, without its sign.", "Miller's ratio is the powder's d over the cube of the mean linear susceptibility.", "Where a cation has a lone pair, as Pb, Bi and Sn can, r²SCAN can greatly overstate the polar distortion, as it did in PbTiO₃ and Sn₂P₂S₆.", "The values leave out spin–orbit coupling.", "The remaining notes are on the crystal's structure and ground state.", "In our tests on compounds of Rh, Ir, Pd, Pt or Au with oxygen or a halogen, the gap in r²SCAN was typically 30 to 50% narrower than HSE06's, which may itself be too wide."], "structure": {"cell": {"a": 6.564, "c": 6.4}, "sites": [["Pt", "4a", 0, 0, 0], ["Sn", "4a", 0, 0, 0.4945], ["O", "8b", 0, 0.3073, 0.0001], ["O", "8b", 0, 0.309, 0.4929]], "relaxed_in": "r²SCAN", "starting_structure": "a calculated one, made by putting other elements into a structure from the Materials Project or the Crystallography Open Database and relaxing it with the learned potential PET-OMat"}, "values": {"powder_d_pm_per_V": 37.1, "largest_d_with_pump_and_harmonic_polarised_alike_pm_per_V": 46.1, "light_polarised_for_that_d": "at θ = 36° from z, at any φ", "d_pm_per_V": {"d33": 43.1, "d31": 27.8}, "refractive_indices_for_light_polarised": {"across c": 2.507, "along c": 2.627}, "miller_ratio_pm_per_V": 0.224}, "ground_state": {"method": "r²SCAN", "program": "dft", "energy_above_hull_meV_per_atom": 18, "magnetic_order": "none"}, "run_times": {"this_property": ["r²SCAN DFPT Raman tensors and χ⁽²⁾ with their ground state (12 atoms, 4×4×4 k-mesh, further k-points of its own for the field's response): 1.7 min on 16 vCPUs (AMD EPYC)."]}}